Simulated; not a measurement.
{"formula": "KGdPdO3", "space_group": "C2/m", "property": "refractive index and optical absorption", "method": {"name": "r²SCAN by independent particles, moved to HSE06's gap, without excitons, local fields, phonons or spin–orbit coupling", "program": "dft", "known_error": "We have no test on magnets, and in our tests on 54 other crystals with direct gaps over 1.2 eV, it missed the refractive index measured below the gap by 3% on average."}, "notes": ["The onsets share the error of HSE06's gap. We have no test on such crystals, and in our tests on nine compounds of Pd, Pt or Ir without moments, none an oxide, fluoride or chloride, HSE06 missed the measured gap by 0.3 eV on average, either way.", "Coordinates of k are in the reciprocal axes of the conventional cell.", "The remaining notes are on the crystal's structure and ground state.", "r²SCAN can choose the wrong magnetic order, or give one to a crystal that really has none."], "caution": "Some of these results are doubtful; see the notes after them.", "structure": {"cell": {"a": 13.033, "b": 3.908, "c": 7.337, "beta": 104.48}, "sites": [["K", "4i", 0.1436, 0, 0.0635], ["Gd", "4i", 0.15, 0, 0.5768], ["Pd", "4i", 0.4929, 0, 0.7245], ["O", "4i", 0.0064, 0, 0.3115], ["O", "4i", 0.3293, 0, 0.6319], ["O", "4i", 0.3471, 0, 0.2268]], "relaxed_in": "r²SCAN", "starting_structure": "a measured one from the Crystallography Open Database"}, "values": {"refractive_index_at_long_wavelengths": 2.16, "electronic_permittivity": 4.67, "refractive_index_at_589_nm": 2.26, "refractive_index_at_589_nm_by_polarisation": {"at 3° from c": 2.04, "nearly perpendicular to the bc plane": 2.29, "along b": 2.44}, "birefringence_at_long_wavelengths": 0.307, "birefringence_at_589_nm": 0.403, "abbe_number": null, "onset_of_direct_absorption_at_1_per_μm_eV": 3.07, "onset_above_band_gap_eV": 0.63, "onset_of_direct_absorption_at_10_per_μm_eV": 3.58, "direct_absorption_at_589_nm_per_μm": 0, "efficiency_of_an_ideal_solar_cell_0.5_μm_thick_by_direct_absorption_percent": 3.3}, "ground_state": {"method": "r²SCAN", "program": "dft", "energy_above_hull_meV_per_atom": 6, "magnetic_order": "antiferromagnetic"}, "notes_on_the_results": {"notes": ["Every transition is moved up by 1.42 eV, which makes the least direct gap 2.71 eV, as in HSE06. The band gap in HSE06 is 2.43 eV, and without phonons nothing is absorbed between the two.", "The transition across r²SCAN's least direct gap, at the zone-boundary point k = (1, 0, 0), is forbidden or nearly so: its Kane energy 2|p|²/m is under 0.01 eV. The first transition at that point whose mean Kane energy is 1 eV or more lies 1.13 eV higher.", "Direct absorption that is under 1 per μm, but can still matter in a thick piece, begins at the least direct gap of 2.71 eV.", "Some polarisation reaches 1 per μm at 2.96 eV, and at 3.52 eV all of them do, a spread of 0.57 eV. The first polarisation lies at 16° from a and the last at 31° from c, 90° apart. In between, the strongest absorption falls back to 1.5 per μm, at 3.24 eV.", "Up to 10 eV, the mean ε₂, smoothed, has peaks of 3.8 at 3.9 eV, 4.3 at 4.8 eV and 5.4 at 7.2 eV.", "The mean index rises by 0.0916 from 656 to 486 nm, for an Abbe number of 13.8, which doesn't count, since the crystal absorbs at or near those wavelengths.", "Sunlight (AM1.5G) offers 7.0 mA/cm² above the band gap of 2.43 eV, of which a film 500 nm thick on a mirror, with no reflection at its front, absorbs 1.7 by direct transitions. With only the radiative loss of a perfect absorber with that gap, a film's efficiency would be 3.3%. That is as uncertain as the absorption near the edge.", "The shift exceeds the gap that it corrects, so the strength of the absorption near the edge is uncertain. Where that absorption is strong, the index is uncertain too, even at long wavelengths. In a magnet one shift for all transitions is crude, and those within an ion's own shell, which colour many such crystals, are missing. r²SCAN misplaces the f levels of Gd, so the transitions from or to them are unreliable.", "The remaining notes are on the crystal's structure and ground state.", "At its size, the gap in r²SCAN is typically 20 to 40% too narrow, by our tests, and can be under half the real one."]}, "run_times": {"this_property": ["HSE06 single point with band energies (12 atoms, 36 k-points, bands at 3 k-points, spin-polarised): 51 s on 16 vCPUs (AMD EPYC).", "r²SCAN single point with independent-particle optics, 2 runs (12 atoms, 225 k-points, spin-polarised): 2.5 min (1 k-point for the optics, 51 empty bands) and 7.7 min (73 empty bands) on 16 vCPUs (AMD EPYC).", "Together these used 3.0 vCPU-hours."]}}